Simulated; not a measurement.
{"property": "capture of carriers at a defect's level", "host": "zinc-blende BAs", "formula": "BAs", "space_group": "F-43m", "defect": "Ti on a site of B", "symbol": "Ti_B", "level": "(0/-1)", "series": ["Capture at the levels of Ti_B in zinc-blende BAs", "Capture at the (0/-1) level of Ti_B in zinc-blende BAs, alone and with a neighbouring defect", "Capture at the (0/-1) level of defects on a site of B in zinc-blende BAs", "Capture at the (0/-1) level of Ti on a cation's site, in several hosts"], "method": "Every value is calculated by DFT, and not measured, in our plane-wave PAW DFT code. Each is under its method's name: the screened hybrid HSE06; DD-r²SCAN, which is r²SCAN with a share of 1/ε∞ = 0.107 of unscreened exact exchange; the middle-range hybrid HISS; or plain r²SCAN, whose gap is too narrow. The cell has 216 sites, on r²SCAN's lattice, with a shifted 2×2×2 k-mesh and smooth cutoffs centred on 330 eV (HSE06 and HISS) and 360 eV (DD-r²SCAN and r²SCAN). The defect's runs and the band edges take large frozen cores for As. Each charge's start came from a search of many sites, shapes and spins in r²SCAN and HSE06. HSE06 relaxed those starts. To find two states that a downhill path joins, one charge's structure is then given the other charge and relaxed. Each method relaxed both states at those spins, and followed each along the line through the minima, with closed shells kept unpolarised. Lower electronic states were searched for at both minima's structures, and not at the other points. The points take a looser SCF tolerance than the default, which moved a test's energy by under 0.2 meV. Where the carrier leaves its orbital on the defect, the difference of the two curves is extended as a straight line. Levels have Kumagai and Oba's correction (Phys. Rev. B 89, 195205), and count from that method's own band edges. The ions beyond the cell are added, as a second vibration that a point charge displaces, to the relaxation energies, Huang–Rhys factors, light, barriers and cross-sections. Cross-sections follow Alkauskas, Yan and Van de Walle (Phys. Rev. B 90, 075202), on each method's anharmonic curves. All take HSE06's electron–phonon coupling with the bands within 26 meV of the edge, uncorrected for the cell's charge, and a point charge's Sommerfeld factor at HSE06's harmonic mean mass. That analysis is by our own code. There is no spin–orbit coupling, dispersion term, vibrational entropy or narrowing of the gap by vibrations.", "lab_check": {"result": "This kind missed most of the marks that were set before it was compared with measurements. Only its levels passed. The figures are HSE06's, mostly for Si, Ge and GaN, and no gate oxide or silicon nitride was checked.", "levels": "Passed in HSE06 and DD-r²SCAN, and missed in the other two. 55 of 57 were found, and missed by 0.13 eV on average (10% of the gap), and by up to 0.67. DD-r²SCAN's missed by 0.13, HISS's by 0.18 and r²SCAN's by 0.28. Differences within a host missed by 0.14 eV, which is 90% of their mean size, though those over 0.2 eV had the right sign in 93% of pairs. The only three in oxides (Ga₂O₃ and ZnO) were all about 0.4 eV too shallow (34 to 71% of their depth). HSE06's gaps of GaN and AlN are 8% too narrow, and the other hybrids' 5 to 16% too wide. Oxides' gaps may be further off.", "relaxation_energies": "Missed. 20 were too large by 0.17 eV on average (53% of the measured mean), as an offset and not a factor, and the other hybrids' were larger still. In GaN about 0.07 eV of that comes from how the measured ones are defined. Changes within a host were good to 28%, and those over 0.1 eV had the right sign in 96% of pairs. Ten phonon energies were 37% too low, largely as they leave out the ions beyond the cell.", "light": "Missed. All 16 energies were too low, by 0.45 eV on average (17%; DD-r²SCAN's missed by 12% and HISS's by 11%) and by up to 1.3 in ZnO, though changes over 0.2 eV within a host all had the right sign. Ten widths in GaN were within 11% on average, but their order was unreliable.", "cross_sections": "Missed badly. 30 of 44 got a value. The 16 that release under three times their relaxation energy were off by a median factor of 10, and by up to 10⁵. The other 14 were off by a median factor of about 6,000, and by up to 10¹⁰ or more, nearly all too low, as were all 7 at attractive centres.", "barriers": "Missed. The cross-sections' own had a value for only 11, which missed by 0.02 eV on average, or as much as their size. Of the 16 classical barriers on the curves, 8 were under 0.1 eV, and the rest were 0.12 to 2.3 eV. So a high barrier or a small cross-section here doesn't show that the real capture is slow."}, "known_error": "A random sample, of 69 levels of 25 defects, was repeated in HSE06 in a cell about twice as large, at one k-point. In gaps over 2 eV the levels moved by 0.3% of the gap on average, the relaxation energies by 1.5% of their mean and the barriers by 5% of theirs. In narrower gaps those were 1.3%, 7% and 27%, the last mostly in a few cases. Cross-sections typically moved under twofold, but at worst by over 10⁵ (in Ge). By the later, fuller set of those repeats, about one in nine distances between the minima, and one in seven Huang–Rhys factors, moved by 10% or more. Searching 26 crossings in all coordinates changed their barriers by about 20% of their mean, and lowered 5 by over 0.1 eV. In a small cell, VASP's HSE06 repeated 172 sums of the two relaxation energies to 0.3% of their mean in the wider gaps, and to 0.5% in the narrower. In one more it ended in another electronic state, and was 55% higher. A barrier that rests on an extended curve is rough. Searching 47 defects again, with three times the random moves, found a state that was over 0.1 eV lower at 5 of their 154 stable charges (3%), all in oxides.", "definitions": "Q is the mass-weighted distance along the straight line from the higher charge's minimum (x = 0) to the lower's (x = 1). A charge's relaxation energy is its energy at the other's structure above its own minimum. Its phonon energy is from the cell's curvature along Q about that minimum, and its Huang–Rhys factor counts the phonons in its relaxation. A barrier on the curves is the least classical energy at which the two states meet, with the carrier at its band's edge. Tunnelling or a crossing off the line can make a real activation energy far lower, and a repulsive centre's field adds to it. Marcus's is (released − λ)²/4λ, for the mean relaxation energy λ, where the two are within twofold. A capture is inverted if it releases more than the final charge's relaxation energy. Light's energies are vertical ones, between the level and that band's edge. They're given where they lie in the gap and both charges keep the carrier on the defect, and don't show that it glows. A width is at half height, for a Gaussian. It takes one vibration along the line for all those in the cell, and so is narrower than they would give wherever soft and stiff ones both take part. A cross-section is for direct capture by many phonons alone, into one final structure, and is the coefficient over √(3kT/m), with the density-of-states mass. It leaves out capture through excited or hydrogen-like states, other vibrations, Auger capture and light, so a real one can be far larger. The carrier is taken to be in its band, though many oxides trap holes by themselves. A host's atom between the sites, with an empty site beside it, has sometimes just swung aside by about 1 Å, with its bonds whole. A small v is a vacancy.", "band_gap_eV": {"HSE06": 1.82, "DD-r²SCAN": 1.88, "HISS": 2.15, "r²SCAN": 1.38}, "level_above_valence_band_eV": {"HSE06": 1.36, "DD-r²SCAN": 1.32, "HISS": 1.54, "r²SCAN": 1.05}, "distance_between_the_minima_u½Å": {"HSE06": 0.57, "DD-r²SCAN": 0.57, "HISS": 0.55, "r²SCAN": 0.56}, "longest_move_of_an_atom_Å": {"HSE06": 0.02, "DD-r²SCAN": 0.02, "HISS": 0.02, "r²SCAN": 0.02}, "states": [{"charge": 0, "net_spin_μB": 1, "structure_in_HSE06": "One Ti lies on a 4-fold site of B, with 4 As at 2.38 Å.", "relaxation_energy_eV": {"HSE06": 0.03, "DD-r²SCAN": 0.03, "HISS": 0.03, "r²SCAN": 0.03}, "phonon_energy_meV": {"HSE06": 27, "DD-r²SCAN": 27, "HISS": 29, "r²SCAN": 27}, "Huang_Rhys_factor": {"HSE06": 1.1, "DD-r²SCAN": 1.1, "HISS": 1.0, "r²SCAN": 1.0}}, {"charge": -1, "net_spin_μB": 2, "structure_in_HSE06": "One Ti lies on a 4-fold site of B, with 4 As at 2.37 Å.", "relaxation_energy_eV": {"HSE06": 0.03, "DD-r²SCAN": 0.03, "HISS": 0.03, "r²SCAN": 0.03}, "phonon_energy_meV": {"HSE06": 28, "DD-r²SCAN": 28, "HISS": 29, "r²SCAN": 27}, "Huang_Rhys_factor": {"HSE06": 1.1, "DD-r²SCAN": 1.1, "HISS": 1.0, "r²SCAN": 1.0}}], "electron_capture": {"reaction": "Ti_B(0) + e⁻ → Ti_B(-1)", "centre": "neutral", "energy_released_eV": {"HSE06": 0.46, "DD-r²SCAN": 0.56, "HISS": 0.61, "r²SCAN": 0.33}, "barrier_on_the_curves_eV": {"HSE06": 1.55, "DD-r²SCAN": 2.34, "HISS": 2.44, "r²SCAN": 0.82}, "Marcus's_barrier_eV": {"HSE06": 1.58, "DD-r²SCAN": 2.34, "HISS": "over 2.5", "r²SCAN": 0.8}, "emitted_light_eV": {"HSE06": 0.43, "DD-r²SCAN": 0.53, "HISS": 0.58, "r²SCAN": 0.3}, "its_width_at_0_K_eV": {"HSE06": 0.07, "DD-r²SCAN": 0.07, "HISS": 0.07, "r²SCAN": 0.07}, "absorbed_light_that_frees_the_carrier_eV": {"HSE06": 0.49, "DD-r²SCAN": 0.59, "HISS": 0.64, "r²SCAN": 0.35}, "doubts_on_the_cross_section": "In HSE06 the capture releases over three times its relaxation energy, where one vibration gives far too little, and other routes usually take over.", "direct_multiphonon_cross_section_at_300_K_cm²": {"HSE06": "under 1e-24", "DD-r²SCAN": "under 1e-24", "HISS": "under 1e-24", "r²SCAN": 1.3e-21}, "in_HSE06": {"coupling_eV_per_u½Å": 0.0057, "coupling_taken_at": "Ti_B(-1)", "Sommerfeld_factor_at_300_K": 1.0}}, "hole_capture": {"reaction": "Ti_B(-1) + h⁺ → Ti_B(0)", "centre": "attractive", "energy_released_eV": {"HSE06": 1.36, "DD-r²SCAN": 1.32, "HISS": 1.54, "r²SCAN": 1.05}, "barrier_rests_on_an_extended_curve_in": "HSE06, DD-r²SCAN, HISS and r²SCAN", "barrier_on_the_curves_eV": {"HSE06": "over 2.5", "DD-r²SCAN": "over 2.5", "HISS": "over 2.5", "r²SCAN": "over 2.5"}, "Marcus's_barrier_eV": {"HSE06": "over 2.5", "DD-r²SCAN": "over 2.5", "HISS": "over 2.5", "r²SCAN": "over 2.5"}, "emitted_light_eV": {"HSE06": 1.33, "DD-r²SCAN": 1.29, "HISS": 1.51, "r²SCAN": 1.02}, "its_width_at_0_K_eV": {"HSE06": 0.07, "DD-r²SCAN": 0.07, "HISS": 0.07, "r²SCAN": 0.07}, "absorbed_light_that_frees_the_carrier_eV": {"HSE06": 1.39, "DD-r²SCAN": 1.35, "HISS": 1.57, "r²SCAN": 1.08}, "doubts_on_the_cross_section": "In HSE06 the capture releases over three times its relaxation energy, where one vibration gives far too little, and other routes usually take over. The coupling along the line is very weak, as it is where symmetry forbids it, so other vibrations, or a band just past the edge, may carry the capture. An attractive centre often captures much faster through its hydrogen-like states.", "direct_multiphonon_cross_section_at_300_K_cm²": {"HSE06": "under 1e-24", "DD-r²SCAN": "under 1e-24", "HISS": "under 1e-24", "r²SCAN": "under 1e-24"}, "in_HSE06": {"coupling_eV_per_u½Å": 0.0002, "coupling_taken_at": "Ti_B(0)", "Sommerfeld_factor_at_300_K": 8.2}}, "agreement_between_methods": {"the_level_lies": {"in the gap's upper half": "HSE06, DD-r²SCAN, HISS and r²SCAN"}, "the_lower_barrier_on_the_curves_is": {"the electron's": "HSE06, DD-r²SCAN, HISS and r²SCAN"}, "the_electron's_capture_is": {"inverted": "HSE06, DD-r²SCAN, HISS and r²SCAN"}, "the_hole's_capture_is": {"inverted": "HSE06, DD-r²SCAN, HISS and r²SCAN"}, "range_of_λ_among_the_hybrids_as_percent_of_its_mean": 4}, "atoms_in_HSE06": {"orbital_that_takes_the_carrier": "By Löwdin's projections at x = 0.5 and one k-point, which can make like atoms differ, it has 82% on Ti1 (mostly d), and 1% on the half of the atoms that is furthest from the defect.", "bonds_and_near_distances_that_change_most_Å_from_0_to_-1": ["As7–B3 2.056 → 2.042", "As5–B1 2.056 → 2.043", "B4–As8 2.056 → 2.043", "As6–B2 2.056 → 2.043", "B3–As2 2.056 → 2.045", "B4–As4 2.056 → 2.045"], "columns": "atom | place at x = 0, in Å from the defect's middle | move to x = 1, in Å | moments at x = 0 and 1, in μB | Bader charges likewise", "nearest_atoms": ["Ti1 | 0.00 0.00 0.00 | 0.00 0.00 0.00 | 0.83 1.41 | 1.39 1.21", "As1 | -1.37 1.37 -1.39 | 0.00 0.00 0.02 | 0.02 0.07 | -0.56 -0.52", "As2 | -1.37 -1.37 1.39 | 0.00 0.00 -0.02 | 0.02 0.07 | -0.56 -0.52", "As3 | 1.37 1.37 1.39 | 0.00 0.00 -0.02 | 0.02 0.07 | -0.56 -0.52", "As4 | 1.37 -1.37 -1.39 | 0.00 0.00 0.02 | 0.02 0.07 | -0.56 -0.52", "B1 | -2.44 2.44 0.00 | -0.01 0.01 -0.01 | 0.00 0.01 | 0.21 0.21", "B2 | 2.44 2.44 0.00 | 0.01 0.01 0.01 | 0.00 0.01 | 0.21 0.21", "B3 | -2.44 -2.44 0.00 | -0.01 -0.01 0.01 | 0.00 0.01 | 0.21 0.21", "B4 | 2.44 -2.44 0.00 | 0.01 -0.01 -0.01 | 0.00 0.01 | 0.21 0.21", "As5 | -3.62 3.62 -1.20 | -0.01 0.01 0.00 | 0.00 0.00 | -0.19 -0.19", "As6 | 3.62 3.62 1.20 | 0.01 0.01 0.00 | 0.00 0.00 | -0.19 -0.19", "As7 | -3.62 -3.62 1.20 | -0.01 -0.01 0.00 | 0.00 0.00 | -0.19 -0.19", "As8 | 3.62 -3.62 -1.20 | 0.01 -0.01 0.00 | 0.00 0.00 | -0.19 -0.19"]}, "curves_in_HSE06": {"columns": "x | Q in u½Å | the cell's energy in eV above its own minimum, of Ti_B(0) | of Ti_B(-1). Brackets mark a point that the curve leaves out, as one charge's electrons are changing their state there or before it, and a dash one that wasn't obtained.", "points": ["-9.75 | -5.53 | 2.593 | 3.168", "-7.10 | -4.02 | 1.394 | 1.829", "-4.61 | -2.61 | 0.595 | 0.891", "-2.21 | -1.25 | 0.138 | 0.295", "0.00 | 0.00 | 0.000 | 0.029", "0.50 | 0.28 | 0.007 | 0.007", "1.00 | 0.57 | 0.029 | 0.000", "3.19 | 1.81 | 0.296 | 0.142", "5.50 | 3.12 | (0.786) | 0.604", "7.84 | 4.44 | – | 1.403", "10.27 | 5.82 | – | 2.603"]}, "host_crystal": {"primitive_cell_Å": ["2.3922 -2.3922 0.0000", "-2.3922 0.0000 -2.3922", "2.3922 2.3922 0.0000"], "supercell_matrix": [[-3, 0, 3], [-3, 0, -3], [-3, -6, -3]], "nearest_image_Å": 14.4, "means_over_directions_in_r²SCAN": {"optical_permittivity": 9.33, "static_permittivity": 9.39, "mean_longitudinal_optical_phonon_meV": 87}, "masses_of_one_band_and_valley_in_HSE06": {"electron": {"density_of_states": 0.35, "harmonic_mean": 0.28}, "hole": {"density_of_states": 0.47, "harmonic_mean": 0.22}}}, "run_times": ["HSE06 relaxation and search for lower electronic states in our DFT code, 3 runs (216 atoms): 37 to 54 s each on one H100.", "HSE06 in our DFT code: both charges' relaxations, the points of both curves, and the searches for lower electronic states (216 atoms): 329 s on one H100.", "HSE06 relaxation of the perfect supercell, and band edges in the primitive cell, in our DFT code (216 atoms): 12 s on one H100.", "HSE06 electron–phonon couplings with the band edges in our DFT code (216 atoms): 272 s on one H100.", "DD-r²SCAN in our DFT code: both charges' relaxations, the points of both curves, and the searches for lower electronic states (216 atoms): 386 s on one H100.", "DD-r²SCAN relaxation of the perfect supercell, and band edges in the primitive cell, in our DFT code (216 atoms): 22 s on one H200.", "HISS in our DFT code: both charges' relaxations, the points of both curves, and the searches for lower electronic states (216 atoms): 375 s on one H100.", "HISS relaxation of the perfect supercell, and band edges in the primitive cell, in our DFT code (216 atoms): 23 s on one H100.", "r²SCAN in our DFT code: both charges' relaxations, the points of both curves, and the searches for lower electronic states (216 atoms): 2,033 s on 32 vCPUs (AMD EPYC 9755).", "r²SCAN relaxation of the perfect supercell, and band edges in the primitive cell, in our DFT code (216 atoms): 34 s on 32 vCPUs (AMD EPYC)."]}